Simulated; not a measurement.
{"title": "On YF₃(010), one Y atom takes 3 Cl in exchange for the surface's halide", "sort": "ligand exchange", "process": "A model of a step in thermal atomic layer etching. Materials and reagents are varied systematically, so this pair needn't be a known or workable etch.", "surface": "YF₃(010). The reacting atom is one of the top Y atoms, chosen for its low coordination. It starts with 8 F as neighbours, of which no F is terminal.", "notation": "Each energy is that of its equation's right side less the left, so it's negative where energy is released. What isn't in square brackets is a gas.", "series": [{"series": "On fluorides and fluorinated surfaces, a metal atom takes 3 Cl in exchange for the surface's halide", "what_changes": "the surface", "here": "YF₃(010)"}, {"series": "On YF₃(010), one Y atom takes 3 of an anionic ligand in exchange for the surface's halide", "what_changes": "the ligand", "here": "Cl"}, {"series": "On YF₃(010), one Y atom takes one Cl after another", "what_changes": "their number", "here": 3}, {"series": "On fluorides and fluorinated surfaces, a metal atom takes as many Cl as its valence", "what_changes": "the surface", "here": "YF₃(010)"}], "method": {"slab": "The slab was cut from the crystal, at r²SCAN+rVV10's lattice, as a stoichiometric and nonpolar one whose ending the learned potential PET-MAD chose. Both its sides were relaxed in r²SCAN+rVV10 before its lowest atoms were held. For this record DFT relaxed all but the 36 held atoms of the slab's 144 (Y₃₆F₁₀₈), in a periodic cell of 13.02 by 13.46 Å at 71° (1.66 nm²) that is 30 Å high.", "dft": "Plane-wave PAW DFT in our DFT code, with a cutoff of 570 eV (around which the plane waves fade out), the Γ point alone, Gaussian smearing of 0.02 eV and a dipole correction. Each gas is one molecule in a box, at the same cutoff. Structures were converged on r²SCAN+rVV10's own forces, to 0.03 eV/Å unless a doubt says otherwise, by our optimiser, in which a learned potential only chooses the next point. Each energy is then a single point with a search for lower electronic states, magnetic ones included. The values in HSE06-D3(BJ), rev-vdW-DF2, RPBE and ωB97M-V are such single points on r²SCAN+rVV10's structures, and not those methods' own minima or saddles. RPBE has no dispersion term, so can put a state that dispersion binds, as it does a large adsorbed molecule, far too high.", "search": "Each changed surface was searched with the potential PET-MAD-S 1.6, learned from r²SCAN without spin, with D3(BJ) added, in 432 to 480 relaxations from random starts, short hot dynamics, ligands placed anew and hops of anions. Only forms in which every ligand is whole and bonded to the reacting atom, and no other metal atom has moved by over 1.6 Å, were counted. Those counts include a deeper search, from new starts and with more moves of anions, for the surface with 2 Cl on its Y atom and 2 F fewer, the surface with 3 Cl on its Y atom and 3 F fewer and the surface without its Y atom and 3 F. The vacancy was also searched without the limit on moves, which gained 0.1 eV at most. Molecules' shapes and spins were searched with the learned potential OrbMol-v2. DFT relaxed the lowest one or few of each, and its own lowest is given. A lower form may exist.", "crystal": "The bulk crystal is YF₃ in the space group Pnma, relaxed in r²SCAN+rVV10, with a 4×3×5 mesh of k-points."}, "known_errors": ["This sort missed our check against the temperatures at which chlorosilanes and TiCl₄ begin to etch fluoride powders, which tests only an order. Over 17 cases, the energy of an atom's whole removal from one flat face in r²SCAN+rVV10 put 28 of 38 like pairs (74%) in the measured order, where the mark was 75% and chance gives 50%. Those cases rest on seven slabs, and no other ligand or sort of surface was tested.", "A search with twice the effort and another seed led DFT to a form of one of the changed surfaces over 0.1 eV lower in 11 of 46 repeated cases (by up to 1.33 eV). Those repeats were made without any deeper search. On halides, slabs with 1.5 to 2.1 times the atoms changed 12 cases' energies by 0.076 eV on average (2.1% of their mean size), and by at most 0.22. VASP, on the same structures and where it found the same total moments, changed 26 cases' energies by 0.035 eV on average (1.3% of their mean size), and by at most 0.18. A finer k-mesh changed 24 cases' energies by 0.007 eV on average (0.2% of their mean size), and by at most 0.08.", "With two or more ligands on the atom, one search alone can miss a far lower form. ", "Molecules and crystals passed our check of the changes between like cases, against measured or tabulated enthalpies, which include the vibrations that these energies lack. r²SCAN+rVV10's mean errors, with their shares of the enthalpies' mean size, were 0.17 eV (5%) for 19 sublimations of halides, 0.10 eV (9%) for 13 gaseous dimers and adducts, 0.31 eV (33%) for 9 gas reactions that each exchange two to four F for Cl (half of it from InF₃ alone) and 0.33 eV (35%) for 4 reactions that form gaseous acetylacetonates. In the first two groups its values mostly lie above the enthalpies. On r²SCAN+rVV10's structures the four shares were 4, 8, 50 and 52% in HSE06-D3(BJ); 11, 10, 39 and 46% in rev-vdW-DF2; 43, 42, 41 and 53% in RPBE; 4, 5, 35 and 24% in ωB97M-V.", "Energies are electronic ones, extrapolated to no smearing, with no zero-point, thermal or entropy terms and no spin–orbit coupling. They hold for this slab and coverage, and the slab's size wasn't varied for this case.", "These are differences between minima. No barrier was calculated, nor any decomposition of the ligands, and each gas is the one written molecule, though some would condense or form larger ones."], "values": [{"quantity": "energy to take up the last ligand from its acid", "definition": "[the surface with 2 Cl on its Y atom and 2 F fewer] + HCl → [the surface with 3 Cl on its Y atom and 3 F fewer] + HF", "eV": {"r²SCAN+rVV10": 0.15, "HSE06-D3(BJ)": 0.03, "rev-vdW-DF2": 0.19, "RPBE": 0.37, "ωB97M-V": 0.1}, "agreement": "The 4 methods with dispersion agree on the sign, and span 0.16 eV, or 107% of r²SCAN+rVV10's value. RPBE, without dispersion, has the same sign as r²SCAN+rVV10."}, {"quantity": "energy for the atom to leave with its ligands", "definition": "[the surface with 3 Cl on its Y atom and 3 F fewer] → [the surface without its Y atom and 3 F] + YCl₃", "eV": {"r²SCAN+rVV10": 6.31, "HSE06-D3(BJ)": 5.89, "rev-vdW-DF2": 5.39, "RPBE": 2.78, "ωB97M-V": 6.52}, "agreement": "The 4 methods with dispersion agree on the sign, and span 1.13 eV, or 18% of r²SCAN+rVV10's value. RPBE, without dispersion, has the same sign as r²SCAN+rVV10."}, {"quantity": "energy for the atom to leave as its plain halide", "definition": "[the starting surface] → [the surface without its Y atom and 3 F] + YF₃", "eV": {"r²SCAN+rVV10": 6.57, "HSE06-D3(BJ)": 5.97, "rev-vdW-DF2": 5.6, "RPBE": 3.51, "ωB97M-V": 6.66}, "agreement": "The 4 methods with dispersion agree on the sign, and span 1.06 eV, or 16% of r²SCAN+rVV10's value. RPBE, without dispersion, has the same sign as r²SCAN+rVV10."}, {"quantity": "energy of the whole removal from this site", "definition": "[the starting surface] + 3 HCl → [the surface without its Y atom and 3 F] + YCl₃ + 3 HF", "eV": {"r²SCAN+rVV10": 6.68, "HSE06-D3(BJ)": 5.91, "rev-vdW-DF2": 5.9, "RPBE": 3.78, "ωB97M-V": 6.77}, "agreement": "The 4 methods with dispersion agree on the sign, and span 0.87 eV, or 13% of r²SCAN+rVV10's value. RPBE, without dispersion, has the same sign as r²SCAN+rVV10."}, {"quantity": "energy of the whole removal from the bulk crystal", "definition": "[one Y atom's share of the bulk crystal] + 3 HCl → YCl₃ + 3 HF", "eV": {"r²SCAN+rVV10": 4.93, "HSE06-D3(BJ)": 4.44, "rev-vdW-DF2": 4.42, "RPBE": 2.89, "ωB97M-V": 4.93}, "agreement": "The 4 methods with dispersion agree on the sign, and span 0.51 eV, or 10% of r²SCAN+rVV10's value. RPBE, without dispersion, has the same sign as r²SCAN+rVV10."}, {"quantity": "energy to take up the last ligand from another reagent", "definition": "[the surface with 2 Cl on its Y atom and 2 F fewer] + SiCl₄ → [the surface with 3 Cl on its Y atom and 3 F fewer] + SiFCl₃", "eV": {"r²SCAN+rVV10": -0.4, "HSE06-D3(BJ)": -0.41, "rev-vdW-DF2": -0.29, "RPBE": -0.09, "ωB97M-V": -0.42}, "agreement": "The 4 methods with dispersion agree on the sign, and span 0.13 eV, or 32% of r²SCAN+rVV10's value. RPBE, without dispersion, has the same sign as r²SCAN+rVV10."}, {"quantity": "energy of the whole removal from this site by that reagent", "definition": "[the starting surface] + 3 SiCl₄ → [the surface without its Y atom and 3 F] + YCl₃ + 3 SiFCl₃", "eV": {"r²SCAN+rVV10": 5.05, "HSE06-D3(BJ)": 4.61, "rev-vdW-DF2": 4.46, "RPBE": 2.4, "ωB97M-V": 5.21}, "agreement": "The 4 methods with dispersion agree on the sign, and span 0.75 eV, or 15% of r²SCAN+rVV10's value. RPBE, without dispersion, has the same sign as r²SCAN+rVV10."}], "notes": ["With 2 Cl, a ligand is mainly bonded to a neighbouring Y atom.", "With 3 Cl, a ligand is mainly bonded to a neighbouring Y atom."], "states": {"about": "All of these are r²SCAN+rVV10's, unless a key names another method. An atom's number is its place in the cell, and a bonded neighbour is any atom within about 1.3 times the sum of the covalent radii. A slab's gap and edges are those of the whole thin slab at its k-points, surface states and underside included, so they aren't the material's own. Where a molecule has no bound empty level, its LUMO is a state of its box. The dipole is the whole cell's, and is positive where its positive end is on top. Numbers differ from state to state. Positions are those of the reacting atom, its ligands and their bonded neighbours, or of the atoms around a vacancy, with the vacuum along +z.", "each": [{"state": "the starting surface", "formula": "Y₃₆F₁₀₈", "bonded_neighbours_Å": {"Y27": "8 F at 2.22 to 2.46"}, "bonds_that_tie_it_to_the_surface_Å": {"Y27": [2.22, 2.22, 2.26, 2.27, 2.28, 2.32, 2.39, 2.46]}, "bader_charges_e": {"Y27": 2.43}, "gap_eV": {"r²SCAN+rVV10": 7.86, "HSE06-D3(BJ)": 9.2}, "band_edges_from_the_vacuum_eV": {"r²SCAN+rVV10": {"highest_filled": -9.48, "lowest_empty": -1.62}, "HSE06-D3(BJ)": {"highest_filled": -10.58, "lowest_empty": -1.39}}, "dipole_e_Å": 0.01, "positions_Å": "Y27 10.50 5.57 14.11; F57 12.57 6.51 14.15; F61 10.30 7.43 12.80; F67 8.23 6.51 14.16; F95 11.31 3.32 14.16; F101 11.38 5.33 11.98; F102 9.23 4.24 12.80; F124 10.25 7.39 15.37; F128 9.29 4.20 15.37"}, {"state": "the surface with 2 Cl on its Y atom and 2 F fewer", "formula": "Y₃₆Cl₂F₁₀₆", "other_starts_relaxed_by_dft_lie_higher_by_eV": [0.04, 0.47], "bonded_neighbours_Å": {"Y27": "F126 2.21, F102 2.26, F57 2.29, F101 2.30, F61 2.31, F95 2.34, F67 2.56, Cl144 2.72"}, "bonds_that_tie_it_to_the_surface_Å": {"Y27": [2.21, 2.26, 2.29, 2.3, 2.31, 2.34, 2.56]}, "ligands'_bonds_to_metal_atoms_Å": ["Cl: Cl143–Y25 2.72, Cl143–Y27 3.42, Cl143–Y35 2.77", "Cl: Cl144–Y11 2.75, Cl144–Y27 2.72"], "rise_from_its_starting_place_Å": 0.02, "bader_charges_e": {"Y27": 2.4, "Cl143": -0.75, "Cl144": -0.75, "sum over the ligands": -1.5}, "gap_eV": {"r²SCAN+rVV10": 6.53, "HSE06-D3(BJ)": 7.44}, "dipole_e_Å": -0.26}, {"state": "the surface with 3 Cl on its Y atom and 3 F fewer", "formula": "Y₃₆Cl₃F₁₀₅", "other_starts_relaxed_by_dft_lie_higher_by_eV": [0.0, 0.32], "bonded_neighbours_Å": {"Y27": "F57 2.25, F102 2.27, F101 2.29, F61 2.29, F95 2.34, F67 2.57, Cl143 2.73, Cl144 2.74"}, "bonds_that_tie_it_to_the_surface_Å": {"Y27": [2.25, 2.27, 2.29, 2.29, 2.34, 2.57]}, "ligands'_bonds_to_metal_atoms_Å": ["Cl: Cl142–Y25 2.72, Cl142–Y27 3.38, Cl142–Y35 2.77", "Cl: Cl143–Y11 2.77, Cl143–Y27 2.73", "Cl: Cl144–Y27 2.74, Cl144–Y28 2.71"], "rise_from_its_starting_place_Å": 0.01, "bader_charges_e": {"Y27": 2.37, "Cl142": -0.74, "Cl143": -0.74, "Cl144": -0.74, "sum over the ligands": -2.23}, "gap_eV": {"r²SCAN+rVV10": 6.41, "HSE06-D3(BJ)": 7.31}, "band_edges_from_the_vacuum_eV": {"r²SCAN+rVV10": {"highest_filled": -8.43, "lowest_empty": -2.02}, "HSE06-D3(BJ)": {"highest_filled": -9.08, "lowest_empty": -1.76}}, "dipole_e_Å": -0.37, "positions_Å": "Y11 9.05 8.80 14.07; Y25 13.32 2.29 14.11; Y27 10.65 5.49 14.12; Y28 8.99 2.28 14.10; Y35 14.87 5.62 14.09; F57 12.67 6.47 13.90; F61 10.36 7.39 12.87; F67 8.34 6.61 14.22; F95 11.19 3.21 14.08; F101 11.34 5.26 11.95; F102 9.19 4.25 12.91; Cl142 13.26 4.32 15.93; Cl143 10.74 7.57 15.89; Cl144 9.10 4.22 15.98"}, {"state": "HCl", "formula": "HCl", "bonded_neighbours_Å": {"H1": "Cl2 1.28"}, "bader_charges_e": {"H1": 0.29, "Cl2": -0.29}}, {"state": "HF", "formula": "HF", "bonded_neighbours_Å": {"H1": "F2 0.92"}, "bader_charges_e": {"H1": 0.72, "F2": -0.72}}, {"state": "the surface without its Y atom and 3 F", "formula": "Y₃₅F₁₀₅", "other_starts_relaxed_by_dft_lie_higher_by_eV": [0.08, 0.15], "bonded_neighbours_Å": {"F100": "Y27 2.15, Y29 2.22", "F60": "Y11 2.14, Y12 2.28", "F99": "Y12 2.16, Y26 2.18", "F124": "Y11 2.20, Y30 2.24", "F93": "Y25 2.17, Y27 2.21", "Y27": "F100 2.15, F96 2.20, F93 2.21, F103 2.22, F107 2.28, F125 2.28, F102 2.41", "Y11": "F60 2.14, F124 2.20, F70 2.23, F121 2.24, F64 2.25, F66 2.28, F57 2.48", "F56": "Y8 2.17, Y34 2.24"}, "gap_eV": {"r²SCAN+rVV10": 7.24, "HSE06-D3(BJ)": 8.47}, "dipole_e_Å": 0.33, "positions_Å": "Y11 9.01 8.77 13.99; Y27 9.16 2.35 14.03; F56 13.67 7.05 15.16; F60 10.40 7.58 12.88; F93 11.24 2.96 14.44; F99 11.41 5.34 11.85; F100 9.31 4.11 12.81; F124 8.19 6.81 14.54"}, {"state": "YCl₃", "formula": "YCl₃", "bonded_neighbours_Å": {"Y1": "Cl3 2.44, Cl4 2.44, Cl2 2.44"}, "bader_charges_e": {"Y1": 2.15, "Cl2": -0.72, "Cl3": -0.72, "Cl4": -0.72}, "homo_lumo_gap_eV": {"r²SCAN+rVV10": 4.84, "HSE06-D3(BJ)": 5.5}, "positions_Å": "Y1 7.62 8.11 7.67; Cl2 9.96 8.35 7.01; Cl3 6.05 7.00 6.18; Cl4 6.86 9.00 9.81"}, {"state": "YF₃", "formula": "YF₃", "bonded_neighbours_Å": {"Y1": "F2 1.99, F4 1.99, F3 1.99"}, "bader_charges_e": {"Y1": 2.32, "F4": -0.77}}, {"state": "SiCl₄", "formula": "SiCl₄", "bonded_neighbours_Å": {"Si1": "Cl3 2.02, Cl2 2.02, Cl5 2.02, Cl4 2.02"}, "bader_charges_e": {"Si1": 3.03, "Cl5": -0.76}}, {"state": "SiFCl₃", "formula": "SiCl₃F", "bonded_neighbours_Å": {"Si1": "F2 1.57, Cl3 2.01, Cl4 2.01, Cl5 2.01"}, "bader_charges_e": {"Si1": 3.14, "F2": -0.86, "Cl5": -0.76}}]}, "run_times": ["r²SCAN+rVV10 relaxation in our DFT code, with the learned potential PET-MAD choosing the steps, 13 runs (140 to 144 atoms): 48 to 130 s each on 16 vCPUs (AMD EPYC, Intel Xeon).", "r²SCAN+rVV10 single point in our DFT code, with a search for lower electronic states, 13 runs (140 to 144 atoms): 97 to 209 s each on 16 vCPUs (AMD EPYC, Intel Xeon).", "search for low forms with the learned potential PET-MAD and D3(BJ), 9 runs (140 to 144 atoms): 1,301 to 5,103 s each on 16 vCPUs (AMD EPYC).", "search for low forms with the learned potential PET-MAD and D3(BJ) (144 atoms): 2,673 s on 32 vCPUs (AMD EPYC).", "rev-vdW-DF2 single point in our DFT code, with a search for lower electronic states, 5 runs (140 to 144 atoms): 47 to 98 s each on 16 vCPUs (AMD EPYC, Intel Xeon).", "RPBE single point in our DFT code, with a search for lower electronic states, 5 runs (140 to 144 atoms): 35 to 102 s each on 16 vCPUs (AMD EPYC, Intel Xeon).", "HSE06-D3(BJ) single point in our DFT code, with a search for lower electronic states, 4 runs (140 to 144 atoms): 19 to 22 s each on one H200.", "ωB97M-V single point in our DFT code, with a search for lower electronic states, 4 runs (140 to 144 atoms): 54 to 67 s each on one H200.", "search for a molecule's low forms with the learned potential OrbMol-v2, 6 runs (2 to 5 atoms): 9 to 20 s each on 8 vCPUs (AMD EPYC, Intel Xeon).", "r²SCAN+rVV10 relaxation of a molecule in our DFT code, with the learned potential OrbMol-v2 choosing the steps, 6 runs (2 to 5 atoms): 12 to 17 s each on 16 vCPUs (AMD EPYC).", "r²SCAN+rVV10 single point of a molecule in our DFT code, with a search for lower electronic states, 6 runs (2 to 5 atoms): 31 to 63 s each on 8 vCPUs (AMD EPYC, Intel Xeon).", "rev-vdW-DF2 single point of a molecule in our DFT code, with a search for lower electronic states, 6 runs (2 to 5 atoms): 18 to 49 s each on 8 vCPUs (AMD EPYC).", "RPBE single point of a molecule in our DFT code, with a search for lower electronic states, 6 runs (2 to 5 atoms): 9 to 13 s each on 8 vCPUs (AMD EPYC, Intel Xeon).", "HSE06-D3(BJ) single point of a molecule in our DFT code, with a search for lower electronic states, 6 runs (2 to 5 atoms): 17 to 29 s each on 8 vCPUs (AMD EPYC, Intel Xeon).", "ωB97M-V single point of a molecule in our DFT code, with a search for lower electronic states, 6 runs (2 to 5 atoms): 60 to 134 s each on 8 vCPUs (AMD EPYC).", "HSE06-D3(BJ) single point in our DFT code, with a search for lower electronic states (140 atoms): 21 s on one H100.", "ωB97M-V single point in our DFT code, with a search for lower electronic states (140 atoms): 56 s on one H100.", "r²SCAN+rVV10 single point of the bulk crystal in our DFT code, with a search for lower electronic states (16 atoms): 11 s on 16 vCPUs (AMD EPYC).", "rev-vdW-DF2 single point of the bulk crystal in our DFT code, with a search for lower electronic states (16 atoms): 7 s on 16 vCPUs (AMD EPYC).", "RPBE single point of the bulk crystal in our DFT code, with a search for lower electronic states (16 atoms): 6 s on 16 vCPUs (AMD EPYC).", "HSE06-D3(BJ) single point of the bulk crystal in our DFT code, with a search for lower electronic states (16 atoms): 19 s on one H100.", "ωB97M-V single point of the bulk crystal in our DFT code, with a search for lower electronic states (16 atoms): 21 s on one H100."]}